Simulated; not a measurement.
{"formula": "Ce2Te4O11", "space_group": "C2/c", "property": "relaxed structure and formation energy", "method": {"name": "r²SCAN+U (U = 1 eV on Ce)", "program": "dft", "known_error": "On oxides and halides of Ce and uranium in our tests, it missed measured formation enthalpies by 0.04 eV per atom on average."}, "notes": ["A learned potential took the relaxation's first steps, and DFT finished it. No distortion of lower symmetry was looked for, except any that an order of spins or orbitals brings, so the crystal may be unstable against one.", "The values with spin–orbit coupling rest on a further run, with no atom moved and the spins started along c. All the others leave it out.", "The hull is built from a list of measured and predicted phases of these elements, in the same method. Most of those were relaxed by a learned potential and then loosely by DFT, which in a few left the potential's cell as it was.", "The energies of the metals with a U, and of O₂, F₂ and Cl₂, each have a shift that is fitted to measured formation enthalpies.", "A label such as Te1 counts that element's sites, in the structure's order.", "The formation energy is relative to Ce's fitted energy, trigonal Te and O₂'s fitted energy.", "Our list of phases has no other structure of this formula, so none was compared.", "The electrons with a U may settle in several states, and this is the lowest that a search found in this cell. The moment on Ce is the spin alone, without the orbital moment, which opposes the spin and is usually larger.", "The formation energy isn't corrected for spin–orbit coupling.", "In our tests on UO₂, CeO₂ and CeF₃, the gap in r²SCAN+U was about 1 to 3 eV too narrow (against the measured gaps in Chen and Kaltsoyannis, J. Phys. Chem. C 126, 11426, 2022; Lukens et al., Chemical Science, 2023; and Itoh et al., Journal of Luminescence, 2009).", "r²SCAN+U can choose the wrong magnetic order, or give one to a crystal that really has none."], "caution": "Some of these results are doubtful; see the notes after them.", "values": {"formation_energy_eV_per_atom": -2.067, "energy_above_hull_meV_per_atom": 0, "band_gap_eV": 1.49, "gap_is_direct": false, "least_direct_gap_eV": 1.54, "density_g_per_cm3": 5.98, "volume_Å3_per_atom": 15.8, "magnetic_order": "ferromagnetic", "kind_of_order_is_decided_in_this_method": false, "net_moment_μB_per_formula_unit": 2.0, "band_gap_with_spin_orbit_eV": 1.43, "dimensions_of_bonding": 3, "is_polar": false, "nearest_neighbours_Å": {"Te–O": 1.84, "Ce–O": 2.38}, "neighbours": {"Ce": "8 O at 2.38 to 2.66 Å [1 more O at 3.57 Å]", "Te1": "4 O (3 at 1.84 to 2.00 and 1 at 2.44 Å) [TeO₃ trigonal pyramid]", "Te2": "3 O (2 at 1.88 and 1 at 1.89 Å) [TeO₃ trigonal pyramid]", "O1": "2 Te at 2.00 Å (143° apart)", "O2, O3 and O5": "1 Te at 1.88 to 1.89 Å and 2 Ce at 2.40 to 2.66 Å", "O4": "1 Te at 1.84 Å and 1 Ce at 2.38 Å", "O6": "2 Te at 1.89 and 2.44 Å and 1 Ce at 2.56 Å"}, "shortest_distances_of_other_pairs_Å": {"Ce–Ce": 3.89}, "lowest_mixture_of_other_formulas": [{"formula": "Ce2Te5O13", "space_group": "P-1", "share_of_atoms": 0.915, "formation_energy_eV_per_atom": -1.928, "structure_is_by_analogy": true}, {"formula": "CeO2", "space_group": "Fm-3m", "share_of_atoms": 0.078, "formation_energy_eV_per_atom": -3.768, "structure_is_from": "the Materials Project"}, {"formula": "Te", "share_of_atoms": 0.006}], "energy_above_that_mixture_meV_per_atom": -8}, "measured": ["Measured at an unlisted temperature: a = 12.763 Å, b = 5.256 Å, c = 16.391 Å and β = 105.99° (Zeitschrift für Naturforschung B 59, 881, 2004; COD 7222541). The relaxed volume is 1.6% larger. In the measured cell, the relaxed fractional coordinates put every atom within 0.06 Å of its measured place.", "Measured: volume 15.55 Å³/atom (diffraction)."], "structure": {"cell": {"a": 12.784, "b": 5.29, "c": 16.475, "beta": 105.34}, "sites": [["Ce", "8f", 0.1182, 0.2467, 0.0376], ["Te", "8f", 0.1186, 0.2267, 0.7014], ["Te", "8f", 0.1315, 0.2194, 0.3724], ["O", "4e", 0, 0.6522, 0.25], ["O", "8f", 0.0262, 0.0932, 0.6018], ["O", "8f", 0.0751, 0.3773, 0.4536], ["O", "8f", 0.1437, 0.4494, 0.1705], ["O", "8f", 0.2058, 0.042, 0.9414], ["O", "8f", 0.2517, 0.4268, 0.3722]], "relaxed_in": "r²SCAN+U (U = 1 eV on Ce)", "before_relaxation": {"source": "a measured one from the Crystallography Open Database", "space_group": "C2/c", "cell": {"a": 12.763, "b": 5.256, "c": 16.391, "beta": 105.99}, "sites": [["Ce", "8f", 0.119, 0.2442, 0.0379], ["Te", "8f", 0.1193, 0.2315, 0.7033], ["Te", "8f", 0.13, 0.222, 0.3716], ["O", "4e", 0, 0.6456, 0.25], ["O", "8f", 0.0274, 0.0977, 0.6024], ["O", "8f", 0.0734, 0.3762, 0.4531], ["O", "8f", 0.1469, 0.4447, 0.1731], ["O", "8f", 0.2062, 0.0401, 0.9411], ["O", "8f", 0.2486, 0.4334, 0.3702]]}}, "notes_on_the_results": {"notes": ["The lowest orders that were compared lie within 1 meV per magnetic atom of each other, so in this method the crystal would order only below about 10 K, if at all, unless other pairs of spins couple more strongly.", "Through its 8 O, Ce shares edges with 3 Ce and 1 Te, and corners with 7 Te. Through its 4 O, Te1 shares an edge with 1 Ce, and corners with 2 Ce and 2 Te (Te–O–Te 118 to 143°). Through its 3 O, Te2 shares corners with 5 Ce and 1 Te (Te–O–Te 118°).", "The relaxed crystal is itself among the listed phases, one from the Materials Project, and the Materials Project or the COD lists a sample in its space group.", "The magnetic order is undecided, since the lowest states are too close to rank with confidence.", "Occupations of the f shells' natural orbitals, out of 1 for each spin, with U = 1 eV on Ce: Ce, majority 0.99, 0.03, 0.02 × 3, 0.01 × 2 and minority 0.02 × 2, 0.01 × 5.", "The band gap is indirect, from Γ to a point near k = (1, 0.4, 0). Both edges of the gap belong to the majority spin. The least direct gap within one spin lies at a point near k = (1, 0.4, 0). Here k is in the reciprocal axes of the conventional cell."]}, "run_times": {"relaxation_and_ground_state": ["The learned potential PET-MAD, first guess at the structure, which DFT may not use (34 atoms): 16 s on 4 vCPUs (AMD EPYC).", "r²SCAN+U single point, 23 runs (spin-polarised): from 22 s (34 atoms, 15 k-points, light settings) to 11 min (34 atoms, 120 k-points) on 16 vCPUs (AMD EPYC), summing to 42 min.", "r²SCAN+U single point (34 atoms, 25 k-points, light settings): 2.0 min on 4 vCPUs (AMD EPYC).", "r²SCAN+U single point (68 atoms, 60 k-points, spin-polarised): 10 min on 32 vCPUs (AMD EPYC).", "r²SCAN+U search for the lowest filling of the orbitals, 2 runs (34 atoms, 9 k-points, spin-polarised, light settings): 90 s to 1.9 min each on 4 vCPUs (AMD EPYC).", "r²SCAN+U relaxation (34 atoms, 36 k-points, spin-polarised, 10 steps): 9.9 min on 16 vCPUs (AMD EPYC).", "r²SCAN+U single point with band energies, 3 runs (34 atoms, spin-polarised): from 54 s (15 k-points, bands at 17 k-points) to 3.5 min (120 k-points, bands at 23 k-points) on 16 vCPUs (AMD EPYC), summing to 7.8 min.", "r²SCAN+U+SOC single point with band energies (34 atoms, 15 k-points, bands at 17 k-points): 12 min on 16 vCPUs (Intel Xeon).", "Together these used 25 vCPU-hours."]}}